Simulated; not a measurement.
{"formula": "Cs2NaFeCl6", "space_group": "Fm-3m", "property": "the gap and the moments in a hybrid functional", "method": {"name": "a hybrid functional, starting from the crystal as relaxed in r²SCAN+U+rVV10 (U = 2.5 eV on Fe)", "program": "dft", "settings": {"hybrid": "PBE0"}, "run_in": "PBE0", "as_run": ["The DFT code calculated the crystal as relaxed in r²SCAN+U+rVV10, with no atom moved and in its magnetic order, in PBE0, which has 25% exact exchange at every range, with the rest of exchange and correlation from PBE."], "in_general": "Bands and any moments are made self-consistent in the hybrid from the ground state's magnetic order, with atoms held and without spin–orbit coupling. The less a crystal screens, the more exact exchange it needs. In our tests against 125 nonmagnetic solids' measured gaps, HSE06 was mostly nearer where PBE0 gave under 5 eV, which averaged 0.5 too wide. PBE0 was nearer above. Beyond 6.5 eV both fell short. The DFT code gives the levels and the moments, and our own scripts find the band edges among them."}, "structure": {"cell": {"a": 10.265}, "sites": [["Cs", "8c", 0.25, 0.25, 0.25], ["Na", "4a", 0, 0, 0], ["Fe", "4b", 0.5, 0.5, 0.5], ["Cl", "24e", 0.2664, 0, 0]], "relaxed_in": "r²SCAN+U+rVV10 (U = 2.5 eV on Fe)", "starting_structure": "a measured one from the Crystallography Open Database"}, "values": {"band_gap_by_PBE0_in_eV": 3.87}, "notes_on_the_results": {"notes": ["The DFT code calculated the crystal as relaxed in r²SCAN+U+rVV10, with no atom moved and in its magnetic order, in PBE0, which has 25% exact exchange at every range, with the rest of exchange and correlation from PBE.", "Band gap (PBE0): 3.87 eV, direct. That is in the zone of the magnetic cell, which is twice as large as the crystal's primitive cell and folds its bands. r²SCAN+U+rVV10's own gap is 2.33 eV, and direct.", "Moments in PBE0: Fe 4.14 (4.09 before) μB, with a net moment of 0.00 μB per formula unit."]}, "run_times": {"this_calculation": ["PBE0 single point with band energies (20 atoms, 18 k-points, bands at 5 k-points, spin-polarised): 2.3 min on 16 vCPUs (Intel Xeon)."]}}